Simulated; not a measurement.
{"formula": "Au6GaGe", "space_group": "P-1", "property": "relaxed structure and formation energy", "method": {"name": "r²SCAN", "program": "dft", "known_error": "On alloys and other crystals with few anions or none in our tests, it missed measured formation enthalpies by 0.05 eV per atom and volumes by 1.5% on average. Its competing phases and elements may have used any of our builds. Put on one zero, their energies agreed within 0.13 meV per atom in nine of ten, but about one magnetic run in fifty ended in another state."}, "notes": ["DFT took every step of the relaxation. No distortion of lower symmetry was looked for, except any that an order of spins or orbitals brings, so the crystal may be unstable against one.", "The values with spin–orbit coupling rest on a further run, with no atom moved. All the others leave it out.", "The hull is built from a list of measured and predicted phases of these elements, in the same method. Most of those were relaxed by a learned potential and then loosely by DFT, which in a few left the potential's cell as it was.", "In our tests the cohesive energies of 22 transition metals missed by 0.4 eV per atom on average, and a compound carries its elements' errors in proportion.", "The states at the Fermi level are averaged over about 0.1 eV.", "A label such as Au1 counts that element's sites, in the structure's order.", "The crystal's structure is within 0.1 Å of space group C2/m.", "The formation energy is relative to fcc Au, α-Ga and diamond Ge."], "structure": {"cell": {"a": 5.079, "b": 5.098, "c": 6.455, "alpha": 111.48, "beta": 111.46, "gamma": 90.83}, "sites": [["Au", "2i", 0.1049, 0.6729, 0.2464], ["Au", "2i", 0.2836, 0.2894, 0.4901], ["Au", "2i", 0.3321, 0.8995, 0.7533], ["Ga", "1a", 0, 0, 0], ["Ge", "1e", 0.5, 0.5, 0]], "relaxed_in": "r²SCAN", "before_relaxation": {"source": "a calculated one from the Alexandria database", "space_group": "P-1", "cell": {"a": 5.055, "b": 5.153, "c": 6.591, "alpha": 111.59, "beta": 111.09, "gamma": 91.2}, "sites": [["Au", "2i", 0.1143, 0.6788, 0.2463], ["Au", "2i", 0.2636, 0.3043, 0.4929], ["Au", "2i", 0.3562, 0.9168, 0.7524], ["Ga", "1a", 0, 0, 0], ["Ge", "1e", 0.5, 0.5, 0]]}}, "values": {"formation_energy_eV_per_atom": 0.014, "energy_above_hull_meV_per_atom": 73, "cohesive_energy_eV_per_atom": 3.39, "band_gap_eV": 0.0, "states_at_fermi_level_per_eV_per_atom": 0.25, "unenhanced_sommerfeld_coefficient_mJ_per_K2_per_mol_of_atoms": 0.59, "density_g_per_cm3": 15.42, "volume_Å3_per_atom": 17.82, "magnetic_order": "none", "formation_energy_with_spin_orbit_eV_per_atom": 0.014, "band_gap_with_spin_orbit_eV": 0.0, "states_at_fermi_level_with_spin_orbit_per_eV_per_atom": 0.26, "dimensions_of_bonding": 3, "is_polar": false, "nearest_neighbours_Å": {"Au–Ga": 2.63, "Au–Ge": 2.82}, "neighbours": {"Au1": "2 Ga at 2.63 and 3.15 Å, 7 Au at 2.78 to 3.13 Å and 2 Ge at 2.84 and 2.95 Å", "Au2": "1 Ga at 2.73 Å, 1 Ge at 2.82 Å and 9 Au at 2.89 to 3.01 Å", "Au3": "2 Ga at 2.65 and 3.12 Å, 7 Au at 2.77 to 3.13 Å and 2 Ge at 2.83 and 2.97 Å", "Ga": "10 Au (6 at 2.63 to 2.73 and 4 at 3.12 to 3.15 Å)", "Ge": "10 Au at 2.82 to 2.97 Å"}, "shortest_distances_of_other_pairs_Å": {"Ga–Ge": 3.57}, "lowest_mixture_of_other_formulas": [{"formula": "Au", "share_of_atoms": 0.562}, {"formula": "Au3Ga2", "space_group": "Pnma", "share_of_atoms": 0.312, "formation_energy_eV_per_atom": -0.187, "structure_is_from": "Alexandria"}, {"formula": "Ge", "share_of_atoms": 0.125}], "energy_above_that_mixture_meV_per_atom": 73}, "notes_on_the_results": {"notes": ["No lower state came from starting with parallel spins."]}, "run_times": {"relaxation_and_ground_state": ["The learned potential PET-MAD, first guess at the structure, which DFT may not use (8 atoms): 20 s on 4 vCPUs (AMD EPYC).", "r²SCAN single point, 2 runs (8 atoms, spin-polarised): 17 s (80 k-points) and 21 s (96 k-points) on 4 vCPUs (AMD EPYC).", "r²SCAN single point, 6 runs (8 atoms, 294 k-points, light settings): from 7 s to 14 s (spin-polarised) on 16 vCPUs (AMD EPYC), summing to 64 s.", "r²SCAN relaxation, 6 runs (8 atoms): from 23 s (120 k-points, 11 steps) to 59 s (720 k-points, 7 steps) on 16 vCPUs (AMD EPYC), summing to 3.6 min.", "r²SCAN single point with band energies (8 atoms, 336 k-points, bands at 804 k-points): 21 s on 16 vCPUs (AMD EPYC).", "r²SCAN single point with density of states (8 atoms, 160 k-points, 1,280-point k-mesh for the density of states): 14 s on 16 vCPUs (AMD EPYC).", "r²SCAN+SOC single point with density of states (8 atoms, 160 k-points, 1,280-point k-mesh for the density of states): 64 s on 16 vCPUs (AMD EPYC).", "Together these used 1.7 vCPU-hours."]}}